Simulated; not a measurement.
{"formula": "YPtSb", "space_group": "Pnma", "property": "relaxed structure and formation energy", "method": {"name": "r²SCAN", "program": "our DFT code", "known_error": "On compounds other than oxides and halides in our tests, it missed measured formation enthalpies by 0.06 eV per atom and volumes by 1.6% on average. Its competing phases and elements may have used any of our builds. Put on one zero, their energies agreed within 0.13 meV per atom in nine of ten, but about one magnetic run in fifty ended in another state."}, "notes": ["The values with spin–orbit coupling rest on a further run, with no atom moved. All the others leave it out. In our tests on six compounds, our DFT code and VASP differed by 0.01 eV per atom on average in the coupling's effect on the formation energy.", "The hull is built from a list of measured and predicted phases of these elements, in the same method. Most of those were relaxed by a learned potential and then loosely by DFT, which in a few left the potential's cell as it was.", "In our tests the cohesive energies of 22 transition metals missed by 0.4 eV per atom on average, and a compound carries its elements' errors in proportion.", "The states at the Fermi level are averaged over about 0.1 eV.", "The formation energy is relative to hcp Y (ferromagnetic in r²SCAN, unlike the real metal; the moments lower that metal by about 40 meV per Y atom), fcc Pt and rhombohedral Sb."], "caution": "Some of these results are doubtful; see the notes after them.", "values": {"formation_energy_eV_per_atom": -1.199, "energy_above_hull_meV_per_atom": 158, "cohesive_energy_eV_per_atom": 5.31, "band_gap_eV": 0.0, "states_at_fermi_level_per_eV_per_atom": 0.24, "unenhanced_sommerfeld_coefficient_mJ_per_K2_per_mol_of_atoms": 0.58, "density_g_per_cm3": 10.24, "volume_Å3_per_atom": 21.93, "magnetic_order": "none", "formation_energy_with_spin_orbit_eV_per_atom": -1.178, "band_gap_with_spin_orbit_eV": 0.0, "states_at_fermi_level_with_spin_orbit_per_eV_per_atom": 0.22, "dimensions_of_bonding": 3, "is_polar": false, "nearest_neighbours_Å": {"Pt–Sb": 2.67, "Y–Pt": 3.03}, "neighbours": {"Y": "6 Pt at 3.03 to 3.52 Å, 6 Sb at 3.16 to 3.55 Å and 4 Y (2 at 3.77 and 2 at 3.78 Å)", "Pt": "4 Sb (1 at 2.67, 2 at 2.68 and 1 at 2.91 Å) and 6 Y at 3.03 to 3.52 Å", "Sb": "4 Pt (1 at 2.67, 2 at 2.68 and 1 at 2.91 Å) and 6 Y at 3.16 to 3.55 Å"}, "shortest_distances_of_other_pairs_Å": {"Sb–Sb": 3.89}, "lowest_mixture_of_other_formulas": [{"formula": "Y3Pt3Sb4", "space_group": "I-43d", "share_of_atoms": 0.667, "formation_energy_eV_per_atom": -1.132, "structure_is_by_analogy": true}, {"formula": "YPt2", "space_group": "Cmcm", "share_of_atoms": 0.2, "formation_energy_eV_per_atom": -1.216, "structure_is_from": "our own calculations"}, {"formula": "YSb", "space_group": "Fm-3m", "share_of_atoms": 0.133, "formation_energy_eV_per_atom": -1.399, "structure_is_from": "the Materials Project"}], "energy_above_that_mixture_meV_per_atom": -15}, "measured": ["Measured on YPtSb (F-43m): band gap 0.16 eV (high-temperature resistivity).", "Measured on YSbPt (F-43m): volume 23.05 Å³/atom (diffraction)."], "structure": {"cell": {"a": 7.277, "b": 4.497, "c": 8.041}, "sites": [["Y", "4c", -0.0026, 0.25, 0.1893], ["Pt", "4c", 0.2095, 0.25, 0.5829], ["Sb", "4c", 0.3098, 0.25, 0.9029]], "relaxed_in": "r²SCAN", "before_relaxation": {"source": "a guess, made by putting other elements into a known structure and scaling its cell", "space_group": "Pnma", "cell": {"a": 7.534, "b": 4.321, "c": 8.348}, "sites": [["Y", "4c", 0.0315, 0.25, 0.1819], ["Pt", "4c", 0.1562, 0.25, 0.5598], ["Sb", "4c", 0.243, 0.25, 0.8745]]}}, "notes_on_the_results": {"notes": ["DFT reaches this structure both by itself and after a learned potential has taken the relaxation's first steps. No distortion of lower symmetry was looked for, except any that an order of spins or orbitals brings, so the crystal may be unstable against one.", "The crystal's relaxation moved far from the starting structure.", "The crystal lies 158 meV per atom above another structure of this formula, a measured one (COD 1537831) in space group F-43m. That structure has a formation energy of −1.358 eV per atom and 23.8 Å³ per atom, and is listed with 3 atoms in its primitive cell. On its own mesh of k-points, that structure's gap is 0.5 eV in r²SCAN (a full calculation, which looks between those k-points, may find it up to 1 eV narrower, or closed).", "The YPt₂ in the mixture lies 45 meV per atom below a measured form, which is in space group Fd-3m (COD 2310882).", "No lower state came from starting with parallel spins.", "It has no gap, as the valence and conduction bands overlap, by at least 0.47 eV.", "With spin–orbit coupling it has no gap, as the valence and conduction bands overlap by at least 0.43 eV. Without it there is none, as they overlap by at least 0.47 eV. The two overlaps come from different k-points, so a change in them needn't all be the coupling's."]}, "run_times": {"relaxation_and_ground_state": ["The learned potential PET-MAD, first guess at the structure, which DFT may not use (12 atoms): 13 s on 4 vCPUs (Intel Xeon).", "Our DFT code, r²SCAN single point, 6 runs (12 atoms): from 18 s (128 k-points, light settings) to 38 s (128 k-points, spin-polarised, light settings) on 4 vCPUs (Intel Xeon), summing to 3.1 min.", "Our DFT code, r²SCAN relaxation (12 atoms, 144 k-points, 8 steps): 18 s on 16 vCPUs (Intel Xeon).", "Our DFT code, r²SCAN relaxation (12 atoms, 60 k-points, 8 steps): 45 s on 4 vCPUs (Intel Xeon).", "Our DFT code, r²SCAN single point with band energies, 2 runs (12 atoms, 168 k-points): 26 s (bands at 170 k-points) and 37 s (bands at 492 k-points) on 16 vCPUs (Intel Xeon).", "Our DFT code, r²SCAN single point with band energies, 2 runs (12 atoms, 168 k-points): 30 s (bands at 7 k-points) and 34 s (bands at 14 k-points) on 4 vCPUs (Intel Xeon).", "Our DFT code, r²SCAN single point with density of states (12 atoms, 72 k-points, 576-point k-mesh for the density of states): 22 s on 16 vCPUs (Intel Xeon).", "Our DFT code, r²SCAN+SOC single point with density of states (12 atoms, 72 k-points, 576-point k-mesh for the density of states): 48 s on 16 vCPUs (Intel Xeon).", "Our DFT code, r²SCAN+SOC single point with band energies (12 atoms, 72 k-points, bands at 16 k-points): 24 s on 16 vCPUs (Intel Xeon).", "Together these used 67 vCPU-minutes."]}}